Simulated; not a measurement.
{"title": "SiHCl(g) → SiHCl*, at neighbouring atoms of two dimers in one row (bare Ge and bare Ge) on Si(001)-2×1", "sort": "addition to dangling bonds", "process": "epitaxy on Si from the vapour, or its doping, pretreatment or contamination", "equation": "SiHCl(g) → SiHCl*", "surface": "Si(001)-2×1: rows of dimers, eight to a cell. It is clean. The site is neighbouring atoms of two dimers in one row (Ge and Ge), which are bare. In the equation, * marks a group on the surface.", "molecules": ["chlorosilylene"], "series": [{"series": "addition to dangling bonds, as the reaction changes (crystal: Si; face: (001)-2×1; cover of the other sites: none; at neighbouring atoms of two dimers in one row (bare Ge and bare Ge))", "what_changes": "the reaction", "here": "SiHCl(g) → SiHCl*"}, {"series": "addition to dangling bonds, as the site's atoms change (reaction: SiHCl(g) → SiHCl*; crystal: Si; face: (001)-2×1; cover of the other sites: none; site: neighbouring atoms of two dimers in one row)", "what_changes": "the site's atoms", "here": "at neighbouring atoms of two dimers in one row (bare Ge and bare Ge)"}, {"series": "addition to dangling bonds, as the site changes (reaction: SiHCl(g) → SiHCl*; crystal: Si; face: (001)-2×1; cover of the other sites: none; site's atoms: Ge and Ge)", "what_changes": "the site", "here": "at neighbouring atoms of two dimers in one row (bare Ge and bare Ge)"}], "method": {"slab": "The slab has 7 atomic layers, and was built at the bulk's r²SCAN+rVV10 lattice constants. Its lowest two layers are held, as is the underside's ending of H. The top's reconstruction and cover were chosen, and weren't tested against others. For this record DFT relaxed all but the 64 held atoms of the slab's 144 (Ge₂Si₁₁₀H₃₂), in a periodic cell of 15.37 by 15.37 Å at 90° (2.36 nm²) that is 27.5 Å high.", "dft": "Plane-wave PAW DFT in our DFT code, with a cutoff of 510 eV (around which the plane waves fade out), the single k-point (0.25, 0.25), Gaussian smearing of 0.02 eV and a dipole correction. Each gas is one molecule in a box, at the same cutoff. Structures were converged on r²SCAN+rVV10's own forces, to 0.03 eV/Å unless a doubt says otherwise, by our optimiser, in which a learned potential only chooses the next point. Each energy is then a single point with a search for lower electronic states, magnetic ones included. The values in HSE06-D3(BJ), rev-vdW-DF2 and RPBE are such single points on r²SCAN+rVV10's structures, and not those methods' own minima or saddles. RPBE has no dispersion term, so can put a state that dispersion binds, as it does a large adsorbed molecule, far too high.", "search": "Paths were searched with the potential PET-MAD (PET-MAD-S 1.6, learned from r²SCAN without spin), with D3(BJ) added. From 1 choice of reacting atoms it relaxed 125 poses with the bonds half made, tried to climb from 10 of them to saddles, and drove the bonds from 10 other starts, and found 13 paths, repeats included. One of the lowest paths was then tried in DFT. A lower path, or another reaction altogether, may exist. Any barrier between the gas and the path's start wasn't searched for in DFT.", "zero_point_terms": "They are harmonic, from the vibrations of 10 atoms at and around the reacting bonds, with all the others held. Each is for r²SCAN+rVV10's own states, and needn't suit a method whose value is between others."}, "known_errors": ["This sort of step missed our check against measurements. Against the measured activation energy of acetylene's sticking on Si(001), with zero-point terms added and the lowest of our mechanisms, r²SCAN+rVV10 was 0.50 eV too low (311% of its size). On the same structures the error was 0.48 eV (302%) in HSE06-D3(BJ), 0.41 eV (255%) in rev-vdW-DF2, 0.01 eV (6%) in RPBE. An apparent activation energy of sticking is only a rough measure of the saddle's energy from the gas.", "In 94 random steps of this kind, a second search with two to four times the tries found a path more than 0.1 eV lower, or one with no barrier, in 6, where barriers averaged 1.0 eV. Six slower ones hadn't ended, and neither search can find a mechanism that wasn't among its routes.", "On our structures, mostly of non-metals, VASP's single points repeated 133 of r²SCAN+rVV10's barriers to 0.008 eV on average (1% of their mean size), and 159 reaction energies to 0.012 eV (1%). A finer k-mesh moved such values by under 0.01 eV on average (under 1%), and by 0.17 eV at most.", "Energies are electronic ones, extrapolated to no smearing, with no zero-point, thermal or entropy terms and no spin–orbit coupling. They hold for this slab and coverage, and the slab's size wasn't varied for this case."], "doubts": ["Some of these results are doubtful; see the notes after them."], "reacting_bonds": {"site_and_mechanism": "the Si atom bridges the two sites", "bonds_to_form": ["Si145–Ge11", "Si145–Ge15"]}, "outcome": "No barrier was found along this path. DFT followed it downhill to the reacted state. It starts 0.43 eV below the reactants apart, with the gas's nearest atom 3.7 Å from one of the surface's.", "values": [{"quantity": "barrier from the path's start to its end", "definition": "No saddle was found, in r²SCAN+rVV10. The other methods didn't test that.", "eV": {"r²SCAN+rVV10": 0.0}}, {"quantity": "reaction energy", "definition": "The energy of the path's end less that of the reactants apart. It's negative where the step releases energy. The product is the minimum in which this path ends, relaxed again from a start with unpaired spins, and may not be the lowest.", "eV": {"r²SCAN+rVV10": -2.91, "HSE06-D3(BJ)": -2.87, "rev-vdW-DF2": -2.25, "RPBE": -1.82}, "agreement": "The slab's 3 methods with dispersion agree on the sign, and span 0.66 eV, or 23% of r²SCAN+rVV10's value. RPBE, without dispersion, has the same sign as r²SCAN+rVV10.", "zero_point_term_to_add_eV": {"r²SCAN+rVV10": 0.11}}], "notes": ["HSE06-D3(BJ)'s values are less sure, since the program warned of the surface before the step and the path's end (dispersion reference change)."], "states": {"about": "All of these are r²SCAN+rVV10's, unless a key names another method. An atom's number is its place in the cell, and a bonded neighbour is any atom within about 1.3 times the sum of the covalent radii, which at a saddle can be a mere contact. Energies count from the surface before the step, with any arriving gas far away. Stiff vibrations are the harmonic ones above 1300 cm⁻¹, of the atoms around the reacting bonds alone. Bader's charges are left out where their basins were doubtful, and on a slab with covalent bonds between like atoms, where their signs can mislead. Löwdin's are on another scale, and are too positive by the electrons that their orbitals miss, as their mean shows. Atoms' moments are Hirshfeld's. A slab's gap and edges are those of the whole thin slab at its k-points, surface states and underside included, so they aren't the material's own. Those points omit Γ, so they can overstate even the slab's gap, and serve only to compare states. Where a molecule has no bound empty level, its LUMO is a state of its box. The dipole is the whole cell's, and is positive where its positive end is on top.", "in_order": [{"state": "the surface before the step", "is": "a minimum", "bonded_neighbours_Å": {"Ge11": "Si27 2.38, Si23 2.38, Si12 2.41", "Ge15": "Si16 2.45, Si27 2.46, Si31 2.46"}, "loewdin_charges_e": {"Ge11": 0.17, "Ge15": -0.16, "mean of all atoms": 0.04}, "gap_eV": {"r²SCAN+rVV10": 0.61, "HSE06-D3(BJ)": 0.99}, "band_edges_from_the_vacuum_eV": {"r²SCAN+rVV10": {"highest_filled": -5.33, "lowest_empty": -4.73}, "HSE06-D3(BJ)": {"highest_filled": -5.49, "lowest_empty": -4.51}}, "dipole_e_Å": -0.3}, {"state": "the arriving gas", "is": "a molecule of SiHCl", "stiff_vibrations_per_cm": [2000], "bonded_neighbours_Å": {"Si145": "H147 1.53, Cl146 2.08"}, "loewdin_charges_e": {"Si145": 0.46, "mean of all atoms": 0.06}, "homo_lumo_gap_eV": {"r²SCAN+rVV10": 2.43, "HSE06-D3(BJ)": 3.25}}, {"state": "the path's start", "is": "no minimum, but the point from which DFT's free relaxation began, as the potential's search placed it", "energy_eV": -0.43, "lengths_Å": {"Si145–Ge11": 4.09, "Si145–Ge15": 3.66}}, {"state": "the path's end", "is": "a minimum", "energy_eV": -2.91, "lengths_Å": {"Si145–Ge11": 2.44, "Si145–Ge15": 2.44}, "stiff_vibrations_per_cm": [2148], "bonded_neighbours_Å": {"Ge11": "Si27 2.40, Si145 2.44, Si12 2.44, Si23 2.45", "Ge15": "Si27 2.41, Si145 2.44, Si16 2.44, Si31 2.44", "Si145": "H147 1.49, Cl146 2.06, Ge15 2.44, Ge11 2.44"}, "loewdin_charges_e": {"Ge11": -0.1, "Ge15": -0.09, "Si145": 0.58, "mean of all atoms": 0.04}, "moments_muB": {"cell": 0.0, "Si16": -0.57, "Si12": 0.56}, "gap_eV": {"r²SCAN+rVV10": 0.55, "HSE06-D3(BJ)": 0.9}, "dipole_e_Å": -0.35}]}, "structures": {"about": "Positions in Å of the reacting groups and the atoms that hold them, with the vacuum along +z. The slab is periodic in its plane, so two bonded atoms may be printed a cell apart. The minima and saddles are r²SCAN+rVV10's.", "the path's start": "Ge11 8.65 7.68 14.72; Si12 11.00 7.69 15.33; Ge15 8.29 11.48 15.46; Si16 10.60 11.51 14.60; Si23 7.79 5.63 13.84; Si27 7.78 9.71 13.84; Si31 7.77 13.33 13.86; Si145 7.92 9.33 18.39; Cl146 9.28 9.47 19.95; H147 6.74 9.88 19.19", "the path's end": "Ge11 8.36 7.83 15.03; Si12 10.80 7.75 14.95; Ge15 8.43 11.34 15.04; Si16 10.86 11.51 14.92; Si23 7.77 5.73 13.90; Si27 7.84 9.60 13.49; Si31 7.74 13.37 13.87; Si145 7.56 9.60 16.50; Cl146 7.94 9.60 18.53; H147 6.08 9.63 16.33"}, "notes_on_the_results": {"doubts": ["A further relaxation, which began with an unpaired electron on each lone dangling bond, lowered the path's end by 0.14 eV in r²SCAN+rVV10, and the values use that form. The way to it wasn't calculated, and any other state with two such bonds may be too high by about as much."]}, "run_times": ["relaxations with the learned potential PET-MAD and D3(BJ) (144 atoms): 35 s on 8 vCPUs (Intel Xeon).", "r²SCAN+rVV10 relaxation in our DFT code, with the learned potential PET-MAD choosing the steps, 4 runs (144 to 149 atoms): 87 to 605 s each on 16 vCPUs (AMD EPYC, Intel Xeon).", "r²SCAN+rVV10 single point in our DFT code, with a search for lower electronic states, 5 runs (144 to 147 atoms): 112 to 317 s each on 16 vCPUs (AMD EPYC).", "search for the step's paths with the learned potential PET-MAD and D3(BJ) (147 atoms): 7,217 s on 16 vCPUs (AMD EPYC).", "r²SCAN+rVV10 relaxation of a molecule in our DFT code, with the learned potential PET-MAD choosing the steps (3 atoms): 22 s on 8 vCPUs (Intel Xeon).", "r²SCAN+rVV10 single point of a molecule in our DFT code, with a search for lower electronic states (3 atoms): 26 s on 8 vCPUs (AMD EPYC).", "r²SCAN+rVV10 search for saddles and their ends in our DFT code, with the learned potential PET-MAD choosing the steps (147 atoms): 456 s on 16 vCPUs (AMD EPYC).", "rev-vdW-DF2 single point of a molecule in our DFT code, with a search for lower electronic states (3 atoms): 26 s on 8 vCPUs (AMD EPYC).", "RPBE single point of a molecule in our DFT code, with a search for lower electronic states (3 atoms): 14 s on 8 vCPUs (AMD EPYC).", "HSE06-D3(BJ) single point of a molecule in our DFT code, with a search for lower electronic states (3 atoms): 21 s on 8 vCPUs (AMD EPYC).", "rev-vdW-DF2 single point in our DFT code, with a search for lower electronic states, 2 runs (144 to 147 atoms): 62 to 491 s each on 16 vCPUs (AMD EPYC, Intel Xeon).", "RPBE single point in our DFT code, with a search for lower electronic states, 2 runs (144 to 147 atoms): 46 to 412 s each on 16 vCPUs (AMD EPYC, Intel Xeon).", "HSE06-D3(BJ) single point in our DFT code, with a search for lower electronic states (144 atoms): 23 s on one H200.", "HSE06-D3(BJ) single point in our DFT code, with a search for lower electronic states (147 atoms): 1,229 s on 16 vCPUs (Intel Xeon).", "r²SCAN+rVV10 force constants by finite differences in our DFT code, 2 runs (144 to 147 atoms): 535 to 6,738 s each on 16 vCPUs (AMD EPYC, Intel Xeon).", "r²SCAN+rVV10 force constants by finite differences in our DFT code (3 atoms): 46 s on 8 vCPUs (AMD EPYC)."]}